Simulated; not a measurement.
{"formula": "Rb6HCl2F3", "space_group": "C2/m", "property": "spin–orbit splittings at the band edges", "method": {"name": "r²SCAN with spin–orbit coupling", "program": "dft", "known_error": "In our tests on 11 semiconductors with no atom heavier than tellurium, r²SCAN's split-off energies were typically 5% under the measured ones (in Carrier and Wei, arXiv:cond-mat/0403409), while its gaps are usually too narrow, and its spin splittings have had only one test against measurement (Sakano et al., arXiv:1205.3005)."}, "notes": ["The bands, and so the gap, were made self-consistent with spin–orbit coupling, with no atom moved.", "The crystal has an inversion, which with time reversal keeps every level twofold, so no band's spins are split.", "Coordinates of k are in the reciprocal axes of the conventional cell.", "The remaining notes are on the crystal's structure and ground state.", "The gap in r²SCAN+rVV10 is typically 20 to 30% too narrow, by our tests."], "values": {"r²SCAN_gap_without_the_coupling_eV": 4.09, "r²SCAN_gap_with_the_coupling_eV": 4.09, "valence_top_at": "zone-boundary point k = (0.5, 0.5, −0.5)", "conduction_bottom_at": "Γ", "valence_spin_splitting_meV": 0, "valence_spin_splitting_coefficient_α_eV_Å": 0, "conduction_spin_splitting_meV": 0, "conduction_spin_splitting_coefficient_α_eV_Å": 0}, "structure": {"cell": {"a": 18.465, "b": 4.204, "c": 8.49, "beta": 103.86}, "sites": [["Rb", "4i", 0.1557, 0, 0.6085], ["Rb", "4i", 0.1708, 0, 0.0576], ["Rb", "4i", 0.4917, 0, 0.2545], ["H", "2a", 0, 0, 0], ["Cl", "4i", 0.3326, 0, 0.6656], ["F", "2c", 0, 0, 0.5], ["F", "4i", 0.3336, 0, 0.1627]], "relaxed_in": "r²SCAN+rVV10", "starting_structure": "a calculated one from the Alexandria database"}, "ground_state": {"method": "r²SCAN+rVV10", "program": "dft", "energy_above_hull_meV_per_atom": 33, "magnetic_order": "none"}, "notes_on_the_results": {"notes": ["Without the coupling, neither edge is a threefold level that lies clear of the other bands, so no split-off energy is given."]}, "run_times": {"this_property": ["r²SCAN single point, 2 runs (12 atoms): 9 s (36 k-points) and 16 s (135 k-points) on 4 vCPUs (Intel Xeon).", "r²SCAN single point with band energies (12 atoms, 36 k-points, bands at 86 k-points): 10 s on 16 vCPUs (Intel Xeon).", "r²SCAN single point with band energies (12 atoms, 36 k-points, bands at 45 k-points): 19 s on 4 vCPUs (Intel Xeon).", "r²SCAN+SOC single point with band energies (12 atoms, 36 k-points, with a search for the band edges over many further k-points): 18 s on 16 vCPUs (Intel Xeon).", "Together these used 10 vCPU-minutes."]}}